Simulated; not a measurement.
{"formula": "AgCrSe2", "space_group": "R3m", "property": "magnetic ground state among collinear orders", "method": {"name": "r²SCAN", "program": "dft", "known_error": "On insulators without a U in our tests, it told rightly whether a magnet has a net moment or is an antiferromagnet in 124 of 135, missed measured ordered moments by 0.4 μB on average, and gave an order to 9 of 22 that really have none."}, "notes": ["The moments are spins alone, and a site's is that within a sphere whose radius is about 0.4 of its atom's shortest bond.", "A label such as Se1 counts that element's sites, in the structure's order."], "caution": "Some of these results are doubtful; see the notes after them.", "values": {"magnetic_order": "antiferromagnetic", "kind_of_order_is_decided_in_this_method": true, "net_moment_μB_per_formula_unit": 0.0, "site_moments_μB": {"Cr": [2.93, -2.93], "Se1": [0.07, -0.07], "Se2": [0.11, -0.11]}, "list_of_orders": [{"order": "the ground state's order (spins opposed in none of the Cr–Cr pairs at 3.73 Å, none at 6.46 Å and all at 7.36 Å)", "energy_meV_per_magnetic_atom": -1.5}, {"order": "spins opposed in none of the Cr–Cr pairs at 3.73 Å, none at 6.46 Å and half at 7.36 Å", "energy_meV_per_magnetic_atom": -0.7}, {"order": "parallel spins", "energy_meV_per_magnetic_atom": 0}, {"order": "spins opposed in 1/3 of the Cr–Cr pairs at 3.73 Å, 2/3 at 6.46 Å and 1/6 at 7.36 Å", "energy_meV_per_magnetic_atom": 17.5}]}, "measured": ["The measured magnetic order is antiferromagnetic, cycloidal, with k = (0.037, 0.037, 3/2), at 1.5 K, by neutron diffraction, on a powder (Baenitz et al., arXiv:2109.02582, 2021).", "The measured ordered moment of its Cr atoms is 2.53 μB, at 1.5 K, by neutron diffraction, on a powder (Baenitz et al., arXiv:2109.02582, 2021).", "A real order can be non-collinear, or repeat over a longer distance than any of the few arrangements that are calculated.", "An ordered moment that is measured by neutrons includes the orbital part, and in an antiferromagnet is lowered by zero-point fluctuations of the spins, while a calculated one is the spin within a sphere.", "Measured: saturation moment per atom 0.7 μB (hexagonal delafossite-type, polar R3m, single crystal, in a saturating field, pulsed-field magnetization)."], "structure": {"cell": {"a": 3.73, "c": 21.102}, "sites": [["Ag", "3a", 0, 0, 0], ["Cr", "3a", 0, 0, 0.151], ["Se", "3a", 0, 0, 0.4169], ["Se", "3a", 0, 0, 0.8801]], "relaxed_in": "r²SCAN", "starting_structure": "a measured one from the Crystallography Open Database"}, "ground_state": {"method": "r²SCAN", "program": "dft", "energy_above_hull_meV_per_atom": 0}, "notes_on_the_results": {"notes": ["By their coarse meshes of k-points, the list's energies can be several meV off.", "Learned potentials relaxed some other structures of this formula and put them higher, and DFT didn't calculate them, so one may still be lower.", "Spins are parallel out to 6.46 Å, and opposed in all of the Cr–Cr pairs at 7.36 Å and in none at 7.46 Å. The spins form alternating (001) layers, 7.0 Å apart.", "This is the lowest state found from eight collinear starts. The list's distances and energies, per Cr, are from rougher runs with fewer k-points, on the structure relaxed from parallel spins. With the full k-points, and relaxed only where that promised a gain, this state lies 1.6 meV per Cr below parallel spins. The list leaves out further states, from +37 up.", "Without a U, the gap in r²SCAN of a compound with moments on an open d shell can be several times too narrow."]}}